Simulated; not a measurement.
{"formula": "Rb2ZrI4Br2", "space_group": "I4/mmm", "property": "electric field gradients and quadrupole couplings", "method": {"name": "r²SCAN+rVV10", "program": "dft", "known_error": "In our tests on 74 crystals, 83 quadrupole couplings of various elements lay typically 10% from the measured ones, and within 25% four times in five, though small ones can be far off."}, "notes": ["The gradients are for atoms at rest. Vzz is the tensor's principal value of largest size. A coupling is the size of eQVzz/h, for the isotope's tabulated quadrupole moment Q (Stone, IAEA, INDC(NDS)-0833, 2021).", "Spin–orbit coupling is left out, which can move the gradients at and beside I. In our tests it moved some heavy elements' by next to nothing, and Bi's in Bi₂Se₃ by over half.", "The remaining notes are on the crystal's structure and ground state.", "The gap of a halide in r²SCAN+rVV10 is typically 25 to 35% too narrow, by our tests.", "With spin–orbit coupling a gap in r²SCAN+rVV10 is usually too narrow, so it needn't be nearer the real one than the gap without."], "structure": {"cell": {"a": 8.174, "c": 10.544}, "sites": [["Rb", "4d", 0, 0.5, 0.25], ["Zr", "2a", 0, 0, 0], ["I", "8h", 0.249, 0.249, 0], ["Br", "4e", 0, 0, 0.246]], "relaxed_in": "r²SCAN+rVV10", "starting_structure": "a calculated one, made by putting other elements into a structure from the Materials Project or the Crystallography Open Database and relaxing it with the learned potential PET-OMat"}, "values": {"sites": {"Rb": {"Vzz_1e21_V_per_m2": -0.28, "asymmetry": 0.0, "isotope": "87Rb", "quadrupole_coupling_size_MHz": 0.912, "highest_NQR_line_MHz": 0.456}, "Zr": {"Vzz_1e21_V_per_m2": -6.36, "asymmetry": 0.0, "isotope": "91Zr", "quadrupole_coupling_size_MHz": 27.1, "highest_NQR_line_MHz": 8.12}, "I": {"Vzz_1e21_V_per_m2": 18.5, "asymmetry": 0.31, "isotope": "127I", "quadrupole_coupling_size_MHz": 308, "highest_NQR_line_MHz": 90.8}, "Br": {"Vzz_1e21_V_per_m2": 9.28, "asymmetry": 0.0, "Vzz_axis": "along c (towards a neighbouring Zr)", "isotope": "79Br", "quadrupole_coupling_size_MHz": 69.3, "highest_NQR_line_MHz": 34.6}}}, "ground_state": {"method": "r²SCAN+rVV10", "program": "dft", "energy_above_hull_meV_per_atom": 8, "magnetic_order": "none"}, "notes_on_the_results": {"notes": ["By Löwdin's projections, Br's p orbital along the axis of Vzz holds 1.73 electrons, and the two across it 1.85 each on average. These counts move charge from anions to cations, so they compare only between sites with like neighbours, and to about 0.03 electron. In our tests an imbalance of under 0.2 electron followed the gradient poorly.", "The remaining notes are on the crystal's structure and ground state.", "Another structure of this formula, one from Alexandria in space group C2/m, lies 6 meV per atom below the crystal."]}, "run_times": {"this_property": ["r²SCAN+rVV10 single point with electric field gradients (9 atoms, 5×5×5 k-mesh): 25 s on 4 vCPUs (Intel Xeon).", "r²SCAN+rVV10 single point (9 atoms, 5×5×5 k-mesh): 38 s on 4 vCPUs (Intel Xeon).", "Together these used 4.2 vCPU-minutes."]}}